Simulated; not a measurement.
{"fragment": "SiF3CH3", "formula": "SiCH3F3", "face": "C49-TiSi₂(021)", "about": "Part of a network of reactions for the thermal atomic layer deposition of TiSi2 on itself. The slab was cut from the crystal at rev-vdW-DF2's lattice (a = 3.537, b = 13.585, c = 3.572 Å), and is 8.6 Å thick, with its lowest 56% of atoms held and Si outermost. In rev-vdW-DF2 it had the lowest surface energy, by only 0.1%, of 34 endings of 9 low-index faces that aren't polar, each in its smallest cell, at chemical potentials midway between those of the film's equilibria with its two neighbouring solids. In rev-vdW-DF2's tests of this slab with Cl, CO and an adatom, a finer k-mesh than the energies' moved an energy of adsorption by up to 0.010 eV (0.7%), a wider cell (where the site was the same) by 0.01 eV (0.8%), and more held layers by 0.04 eV (3.3%), where the percentages are of those energies' mean size. By rev-vdW-DF2's static energies this ending would take up more Si even at the film's Si-poor limit, so a lone fragment here binds to a face that would probably be partly covered. The solid TiSi2 of a cycle's reactions is the usual form, against which this one's static energy is -0.015 eV an atom in rev-vdW-DF2. The film is taken to be this form of the crystal, though it may grow in another, or be amorphous.", "method": "Plane-wave PAW DFT. rev-vdW-DF2 made the structures and vibrations, from starts that learned potentials proposed, and r²SCAN+rVV10, optB88-vdW and RPBE are single points on those structures. optB88-vdW is close kin to rev-vdW-DF2, so their agreement shows little, and RPBE has no dispersion, so it binds large fragments too weakly. A star marks what is adsorbed. Each fragment is alone in its cell on a clean face, where a film that grows is crowded and rough. Energies are electronic, with no zero-point energy unless they say so. The slab is Ti30Si60, with its lowest 50 atoms held, in a cell of 1.36 nm² by 27.5 Å, with a dipole correction. Its k-mesh is 2×2 shifted for structures and 3×3 for energies, which are extrapolated from a Gaussian smearing of 0.2 eV. Each energy had a search for lower electronic states. rev-vdW-DF2's also tested for a magnet, and the other methods have spin only where it found one. Free molecules and solids were relaxed in rev-vdW-DF2 too, in cells and meshes of their own, and each method has one cutoff for them and the slab. Atoms count as bonded within 1.22 times the sum of their covalent radii plus 0.1 Å, and hollows of different stacking aren't told apart. Wavenumbers are with the slab held still, so by the reduced mass the stretch of a bond to one of its atoms is too low, by up to about half where that atom is much the lighter.", "search": "The learned potential PET-MAD relaxed 112 starts, which were made by bringing the free molecule down onto the face, so a form that lies behind a barrier isn't among them. It then tried 96 changes to the lowest. Another learned potential relaxed 144 more starts. DFT relaxed 5 of the proposed structures.", "known_errors": ["Against 9 binding energies of H, O and small molecules on Ru, Rh and Ir, derived from measurements, the mean absolute error was 0.33 eV (29% of the mean size) in rev-vdW-DF2, 0.49 (43%) in r²SCAN+rVV10, 0.33 (29%) in optB88-vdW and 0.29 (25%) in RPBE. In rev-vdW-DF2, all of them were too strong. RPBE's error is mostly that of NH₃ and two alkanes, which it binds too weakly or not at all. In rev-vdW-DF2, 7 differences between them of over 0.2 eV (0.61 on average) were 25% off, and 100% had the right sign. So rev-vdW-DF2 missed our pass mark (0.2 eV and 25%, with differences under 50% off and 85% right in sign). Trends between faces are barely tested. No measured case had a halogen, a precursor or a large ligand, or was on Mo or a compound.", "A random 75 early fragments were searched again, about three times as hard and from another seed. In rev-vdW-DF2 that found a state over 0.1 eV lower (3% of a mean formation energy) in 6 of them, by at most 0.8 eV. The larger ones among them had had about 50 to 65 starts on PET-MAD, where later ones have 112."], "adsorption_energy_eV": {"reaction": "SiF3CH3(g) → SiF3CH3*", "rev-vdW-DF2": -0.28, "r²SCAN+rVV10": -0.3, "optB88-vdW": -0.36, "RPBE": 0.07, "range": "0.43 eV, 170% of their mean size (0.08 eV without RPBE)", "signs": "differ, but only by RPBE's"}, "formation_energy_eV": {"reaction": "CH4(g) + SiH4(g) + 3 HF(g) → SiF3CH3* + 4 H2(g)", "rev-vdW-DF2": -4.15, "r²SCAN+rVV10": -4.42, "optB88-vdW": -4.39, "RPBE": -3.31, "range": "1.11 eV, 27% of their mean size (0.27 eV without RPBE)", "signs": "agree"}, "desorption": {"about": "Whole, by detailed balance with an ideal gas, assuming that every collision sticks with no barrier, on 15 sites a nm². It may react sooner. The adsorbate's atoms vibrate harmonically on a rigid slab, with imaginary modes and those under 50 cm⁻¹ raised to that, which understates the entropy of what is loosely bound.", "°C": [200, 300, 400], "rev-vdW-DF2_zero_point_change_on_adsorbing_eV": 0.01, "free_energy_of_adsorption_at_10_Pa_eV": {"rev-vdW-DF2": [0.85, 1.07, 1.29], "r²SCAN+rVV10": [0.83, 1.05, 1.27], "optB88-vdW": [0.77, 0.99, 1.21]}, "log10_rate_constant_per_s": {"rev-vdW-DF2": [13.0, 13.3, 13.5], "r²SCAN+rVV10": [12.8, 13.1, 13.4], "optB88-vdW": [12.1, 12.6, 12.9], "range": [0.9, 0.7, 0.6]}, "unbound_at_this_structure_or_too_weakly_bound_for_a_rate_in": ["RPBE"]}, "in_rev-vdW-DF2": {"bonded": "no bond to the slab", "bonds_to_the_slab_Å": "none, and the nearest contact is 3.29 Å", "own_bonds_Å": {"C1–H2": 1.1, "C1–H3": 1.1, "C1–H4": 1.1, "C1–Si5": 1.83, "Si5–F6": 1.6, "Si5–F7": 1.6, "Si5–F8": 1.59}, "bader_charge_e": -0.06, "bader_charges_e": {"C1": -0.78, "H2": 0.04, "H3": 0.04, "H4": 0.04, "Si5": 3.17, "F6": -0.86, "F7": -0.86, "F8": -0.84}, "work_function_eV": {"clean": 4.95, "with_it": 4.98}, "largest_move_of_a_slab_atom_Å": 0.01, "wavenumbers_cm-1": "17i 7 24 35 37 53 131 211 215 309 313 364 669 770 771 862 919 937 1263 1396 1400 2948 3027 3037", "poses_and_their_eV_above_it_on_the_structures_mesh": [["no bond to the slab", 0.0], ["no bond to the slab", 0.02]], "structure_Å": "C1 0.00 0.00 3.41; H2 -0.37 0.92 3.89; H3 0.96 -0.27 3.87; H4 0.18 0.21 2.35; Si5 -1.21 -1.36 3.61; F6 -0.71 -2.72 2.94; F7 -2.62 -1.02 2.94; F8 -1.50 -1.69 5.14"}, "run_times": ["a search for a fragment's poses with the learned potential PET-MAD (98 atoms): 675 s on 16 vCPUs (AMD EPYC).", "relaxations with a learned potential, and not DFT (98 atoms): 22 s on one shared H100.", "rev-vdW-DF2 relaxation of a slab, 6 runs (90 to 98 atoms): 52 to 668 s each on 16 vCPUs (AMD EPYC, Intel Xeon).", "rev-vdW-DF2 single point on a slab, with a search for lower electronic states, 3 runs (90 to 98 atoms): 22 to 603 s each on 16 vCPUs (AMD EPYC, Intel Xeon).", "r²SCAN+rVV10 single point on a slab, with a search for lower electronic states, 2 runs (90 to 98 atoms): 124 to 297 s each on 16 vCPUs (AMD EPYC).", "optB88-vdW single point on a slab, with a search for lower electronic states, 2 runs (90 to 98 atoms): 52 to 68 s each on 16 vCPUs (AMD EPYC, Intel Xeon).", "RPBE single point on a slab, with a search for lower electronic states, 2 runs (90 to 98 atoms): 38 to 91 s each on 16 vCPUs (AMD EPYC, Intel Xeon).", "rev-vdW-DF2 force constants of an adsorbate by finite differences in the DFT code, 2 runs (98 atoms): 345 to 422 s each on 16 vCPUs (AMD EPYC)."]}